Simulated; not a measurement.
{"formula": "Ca4Hf4O11", "space_group": "Pm", "property": "band gap", "method": {"name": "HSE06, without phonons or spin–orbit coupling, but for the values that name the coupling", "program": "dft", "known_error": "In our tests on 150 semiconductors to which it gave 1 to 4 eV, HSE06 missed the measured gap by 0.3 eV on average, and was up to about 1 eV too narrow in ionic ones."}, "notes": ["The change that spin–orbit coupling makes to the gap is from HSE06 made self-consistent with it.", "Coordinates of k are in the reciprocal axes of the conventional cell."], "structure": {"cell": {"a": 5.575, "b": 7.962, "c": 5.728, "beta": 89.97}, "sites": [["Ca", "1a", 0, 0, 0], ["Ca", "1a", 0.4799, 0, 0.4953], ["Ca", "1b", 0.4967, 0.5, 0.5778], ["Ca", "1b", 0.9656, 0.5, 0.0968], ["Hf", "2c", 0.4896, 0.2503, 0.0442], ["Hf", "2c", 0.989, 0.2503, 0.547], ["O", "1a", 0.5932, 0, 0.0866], ["O", "1a", 0.8892, 0, 0.5868], ["O", "1b", 0.0859, 0.5, 0.5077], ["O", "2c", 0.1902, 0.1968, 0.2475], ["O", "2c", 0.293, 0.1988, 0.7482], ["O", "2c", 0.69, 0.2998, 0.344], ["O", "2c", 0.789, 0.3025, 0.8454]], "relaxed_in": "r²SCAN", "starting_structure": "a calculated one from the Open Quantum Materials Database"}, "values": {"band_gap_eV": 1.52, "gap_type": "direct", "valence_top_at": "zone-boundary point k = (0.5, 0.5, 0.5)", "conduction_bottom_at": "zone-boundary point k = (0.5, 0.5, 0.5)", "least_direct_gap_eV": 1.52, "band_gap_with_spin_orbit_eV": 1.52, "least_direct_gap_with_spin_orbit_eV": 1.52}, "ground_state": {"method": "r²SCAN", "program": "dft", "energy_above_hull_meV_per_atom": 68, "band_gap_eV": 0.93, "band_gap_with_spin_orbit_eV": 0.93, "magnetic_order": "none"}, "run_times": {"this_property": ["HSE06 single point (19 atoms, 64 k-points): 50 s on 16 vCPUs (AMD EPYC).", "HSE06 single point with band energies (19 atoms, 3×3×3 k-mesh, bands at 1 k-point): 28 s on 16 vCPUs (AMD EPYC).", "HSE06+SOC single point with band energies (19 atoms, 3×3×3 k-mesh, bands at 1 k-point): 2.6 min on 16 vCPUs (AMD EPYC).", "Together these used 63 vCPU-minutes."]}}